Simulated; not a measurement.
{"material": "ZrNi₂Ga on InAlAs₂(110)", "family": "metallic compounds on III–V and II–VI semiconductors", "design": {"semiconductor": "InAlAs2", "face": "(110)", "contact": "ZrNi2Ga"}, "name": "ZrNi₂Ga on InAlAs₂(110)", "semiconductor": "InAlAs2", "semiconductor_face": "(110)", "contact": "ZrNi2Ga", "contact_structure": "relaxed from COD 1522464", "contact_space_group": "Fm-3m", "spin": "none, so any magnetic order is left out", "terminating_element": null, "segregated_element": null, "method": "Periodic cells of alternating semiconductor and contact, each with two interfaces and its own orientation of the contact, which takes the strain. The learned potential PET-MAD chose each cell's endings and arrangement. Our DFT code then relaxed all but the semiconductor's middle in r²SCAN (with that build's own PAW datasets, at 480 eV). That build's own runs of the bulk crystals set its energies and levels against tables of the crystals' lattices, energies of formation and HSE06 band edges. Those tables and the comparison with measurements were made beforehand, with older builds of our DFT code. A barrier joins r²SCAN's Fermi level to the bulk's HSE06 band edges through the electrostatic potential in that middle, with spin–orbit coupling in the valence edge. It and the interface energy are means of the cell's two interfaces. The interface energy is against the bulk semiconductor and the strained contact, whose strain energy is the learned potential's, at the chemical potentials given, which are in the middle of any range that is left free, and against the pure element for any added atoms. That with no reservoir has each cell at the potentials that favour it least, of those that the two crystals allow with the difference between the two mixed elements held as given. A relaxation has settled once its forces are under 0.12 eV/Å and the next step promises under 0.03 eV, or once they are under 0.35 eV/Å and two steps have gained under 0.03 eV.", "check_against_measurements": {"summary": "This method failed its comparison with measurements on such contacts. Against 47 published barriers of cleanly laid contacts on III–V crystals, nearly all pure metals and two on an antimony-covered face, it was 0.30 eV off (root mean square), and 0.19 eV too low on average. The difference between two contacts on one crystal was 0.22 eV off, which is worse than the 0.17 eV of predicting none, though the difference between two semiconductors under one metal did beat that. These compounds, the ordered alloys and interface energies are unchecked. So these values are this method's, and aren't known to be a real contact's.", "properties": {}}, "notes": ["arsenic's chemical potential is against its layers as r²SCAN relaxed them, which lie much further apart than in grey arsenic", "every interface is clean and at 0 K; the search lets the outer 3 to 4 Å of each crystal mix, which for a reactive metal can take up most or all of the contact, as that may be only 11 Å thick", "the search is short and can miss the lowest arrangement, and the barriers have no image lowering or band bending", "the k-mesh is shifted to leave out the zone's centre, so states at a band's very edge aren't sampled; a negative barrier means that the Fermi level lies in the band, and its size is rough", "VASP supplied the band edges' small steps from the k-mesh to the true extrema, and the spin–orbit shift", "the two mixed elements' chemical potentials differ as the energies of formation of InAs and AlAs do, or as nearly as the contact allows", "InAlAs₂ is an ordered crystal, which stands for the alloy with equal parts"], "caution": "Some of these results are doubtful; see the notes after them.", "electron_barrier_eV": 0.46, "hole_barrier_eV": 0.9, "hse06_band_gap_eV": 1.36, "interface_energy_J_per_m2": 0.47, "interface_energy_with_no_reservoir_J_per_m2": 0.96, "values_are": "means over the cells", "cells_without_a_result": 0, "barrier_standard_error_eV": 0.13, "barrier_standard_error_is": "from these cells' scatter", "chemical_potentials_against_the_elements_eV": {"In": -0.37, "Al": -0.85, "As": -0.37, "Zr": -0.72, "Ni": -0.36, "Ga": -0.72}, "cells": [{"contact_face": "(110)", "contact_strains_percent": [-2.7, -3.1], "area_angstrom2": 49.0, "formula": "Al12As26Ga10In14Ni20Zr12", "electron_barrier_eV": 0.26, "hole_barrier_eV": 1.1, "interface_energy_J_per_m2": 0.3, "rough_electron_barriers_at_the_semiconductors_upper_and_lower_faces_from_the_field_in_its_middle_eV": [0.47, 0.06], "k_mesh": [4, 4, 1], "largest_force_eV_per_angstrom": 0.064, "relaxation_settled": true, "thickest_mixed_layer_angstrom": 0.0, "contact_atoms": 42, "contact_atoms_over_3.6_angstrom_from_the_semiconductors": 26, "structure_from_the_learned_potential": {"lattice_angstrom": [[4.156, 5.901, 0.0], [-4.156, 5.901, 0.0], [2.074, 0.633, 39.048]], "species": ["Ni", "Ni", "Ga", "Ga", "Zr", "Zr", "Ni", "Ni", "Ga", "Ga", "Ni", "Ni", "Zr", "Zr", "Ni", "Ni", "As", "As", "In", "In", "Al", "Al", "As", "As", "As", "As", "In", "In", "Al", "Al", "As", "As", "As", "As", "In", "In", "Al", "As", "Al", "As", "As", "As", "In", "In", "Al", "As", "Al", "As", "As", "As", "In", "In", "Al", "As", "Al", "As", "As", "As", "In", "In", "Al", "Al", "As", "As", "As", "As", "Zr", "Zr", "In", "In", "Zr", "Ni", "Ni", "Zr", "Ni", "Ni", "Ga", "Ga", "Ni", "Ni", "Zr", "Zr", "Ga", "Ga", "Ni", "Ni", "Ni", "Ni", "Zr", "Zr", "Ga", "Ga", "Ni", "Ni"], "cartesian_positions_angstrom": [[2.088, 3.79, -18.272], [-2.068, 3.79, -18.273], [0.009, 5.134, -18.039], [0.009, 11.035, -18.039], [0.01, 2.294, -17.784], [0.01, 8.195, -17.785], [2.084, 6.459, -18.013], [-2.072, 6.459, -18.013], [2.088, 7.699, -15.896], [-2.068, 7.699, -15.896], [0.01, 6.393, -15.856], [0.01, 0.492, -15.856], [2.085, 4.685, -15.811], [-2.071, 4.685, -15.811], [0.011, 2.889, -15.037], [0.011, 8.79, -15.037], [0.003, 4.999, -13.871], [0.003, 10.9, -13.871], [2.086, 8.744, -13.4], [-2.07, 8.744, -13.4], [0.009, 5.878, -11.494], [0.009, 11.779, -11.494], [-2.068, 7.22, -11.331], [2.088, 7.219, -11.331], [0.007, 10.45, -9.399], [0.007, 4.549, -9.398], [2.084, 8.868, -9.28], [-2.072, 8.869, -9.28], [0.002, 11.79, -7.276], [0.002, 5.89, -7.275], [-2.076, 7.23, -7.262], [2.081, 7.23, -7.262], [-0.0, 10.455, -5.194], [-0.0, 4.554, -5.194], [2.078, 2.951, -5.194], [2.078, 8.852, -5.194], [4.156, 5.901, -3.117], [-2.078, 7.249, -3.117], [-0.0, 5.901, -3.117], [2.078, 7.249, -3.117], [-0.0, 10.455, -1.039], [-0.0, 4.554, -1.039], [2.078, 2.951, -1.039], [2.078, 8.852, -1.039], [4.156, 5.901, 1.039], [-2.078, 7.249, 1.039], [-0.0, 5.901, 1.039], [2.078, 7.249, 1.039], [-0.0, 10.455, 3.117], [-0.0, 4.554, 3.117], [2.078, 2.951, 3.117], [2.078, 8.852, 3.117], [4.156, 5.901, 5.194], [-2.078, 7.249, 5.194], [-0.0, 5.901, 5.194], [2.078, 7.249, 5.194], [0.0, 10.436, 7.233], [0.0, 4.534, 7.233], [-2.079, 8.834, 7.306], [2.077, 8.834, 7.306], [-0.003, 11.843, 9.222], [-0.003, 5.942, 9.222], [2.075, 7.32, 9.575], [-2.081, 7.32, 9.575], [-0.007, 10.109, 11.041], [-0.007, 4.208, 11.041], [2.074, 8.693, 12.179], [-2.082, 8.693, 12.179], [-2.081, 5.808, 12.024], [2.074, 5.808, 12.023], [-0.001, 5.232, 14.103], [-2.08, 6.959, 14.412], [2.076, 6.959, 14.412], [-0.001, 11.133, 14.103], [2.077, 3.75, 14.573], [-2.079, 3.75, 14.573], [-0.001, 8.305, 14.382], [-0.001, 2.404, 14.382], [-0.002, 0.774, 16.141], [-0.002, 6.675, 16.14], [-2.078, 8.243, 16.751], [2.077, 8.243, 16.75], [2.077, 5.35, 16.466], [-2.078, 5.35, 16.466], [-0.001, 4.007, 16.504], [-0.001, 9.908, 16.504], [2.079, 4.187, 18.84], [-2.077, 4.186, 18.84], [0.003, 11.732, 18.622], [0.002, 5.83, 18.622], [0.003, 2.815, 18.905], [0.003, 8.716, 18.905], [2.081, 7.392, 19.214], [-2.075, 7.392, 19.215]]}, "structure_relaxed_in_r2scan": {"lattice_angstrom": [[4.156, 5.901, 0.0], [-4.156, 5.901, 0.0], [2.066, 0.595, 39.029]], "species": ["Ni", "Ni", "Ga", "Ga", "Zr", "Zr", "Ni", "Ni", "Ga", "Ga", "Ni", "Ni", "Zr", "Zr", "Ni", "Ni", "As", "As", "In", "In", "Al", "Al", "As", "As", "As", "As", "In", "In", "Al", "Al", "As", "As", "As", "As", "In", "In", "Al", "As", "Al", "As", "As", "As", "In", "In", "Al", "As", "Al", "As", "As", "As", "In", "In", "Al", "As", "Al", "As", "As", "As", "In", "In", "Al", "Al", "As", "As", "As", "As", "Zr", "Zr", "In", "In", "Zr", "Ni", "Ni", "Zr", "Ni", "Ni", "Ga", "Ga", "Ni", "Ni", "Zr", "Zr", "Ga", "Ga", "Ni", "Ni", "Ni", "Ni", "Zr", "Zr", "Ga", "Ga", "Ni", "Ni"], "cartesian_positions_angstrom": [[2.091, 3.784, -18.232], [-2.064, 3.784, -18.232], [0.013, 5.119, -18.074], [0.013, 11.021, -18.074], [0.014, 2.271, -17.815], [0.014, 8.172, -17.815], [2.091, 6.372, -17.933], [-2.064, 6.372, -17.933], [2.091, 7.736, -15.928], [-2.065, 7.736, -15.928], [0.013, 6.429, -15.864], [0.013, 0.528, -15.864], [2.09, 4.674, -15.792], [-2.065, 4.674, -15.792], [0.012, 2.923, -15.006], [0.012, 8.824, -15.006], [0.013, 5.039, -13.88], [0.013, 10.94, -13.88], [2.09, 8.756, -13.392], [-2.066, 8.756, -13.392], [0.01, 5.882, -11.522], [0.01, 11.783, -11.522], [-2.068, 7.21, -11.332], [2.088, 7.21, -11.332], [0.007, 10.457, -9.398], [0.007, 4.555, -9.398], [2.085, 8.863, -9.3], [-2.071, 8.864, -9.3], [0.004, 11.789, -7.291], [0.004, 5.888, -7.291], [-2.074, 7.238, -7.26], [2.082, 7.238, -7.26], [0.0, 10.455, -5.194], [0.0, 4.554, -5.194], [2.078, 2.951, -5.194], [2.078, 8.852, -5.194], [4.156, 5.901, -3.117], [-2.078, 7.249, -3.117], [0.0, 5.901, -3.117], [2.078, 7.249, -3.117], [0.0, 10.455, -1.039], [0.0, 4.554, -1.039], [2.078, 2.951, -1.039], [2.078, 8.852, -1.039], [4.156, 5.901, 1.039], [-2.078, 7.249, 1.039], [0.0, 5.901, 1.039], [2.078, 7.249, 1.039], [0.0, 10.455, 3.117], [0.0, 4.554, 3.117], [2.078, 2.951, 3.117], [2.078, 8.852, 3.117], [4.156, 5.901, 5.194], [-2.078, 7.249, 5.194], [0.0, 5.901, 5.194], [2.078, 7.249, 5.194], [-0.001, 10.449, 7.223], [-0.001, 4.548, 7.223], [-2.079, 8.834, 7.334], [2.077, 8.834, 7.334], [-0.002, 11.852, 9.237], [-0.002, 5.95, 9.237], [2.076, 7.324, 9.549], [-2.08, 7.324, 9.549], [-0.002, 10.14, 11.058], [-0.002, 4.238, 11.058], [2.076, 8.689, 12.156], [-2.08, 8.689, 12.156], [-2.08, 5.783, 12.09], [2.076, 5.783, 12.09], [-0.002, 5.238, 14.121], [-2.079, 6.975, 14.421], [2.076, 6.975, 14.42], [-0.002, 11.14, 14.121], [2.076, 3.726, 14.548], [-2.08, 3.726, 14.548], [-0.002, 8.299, 14.383], [-0.002, 2.398, 14.383], [-0.001, 0.769, 16.162], [-0.001, 6.67, 16.161], [-2.079, 8.242, 16.725], [2.077, 8.242, 16.725], [2.077, 5.35, 16.469], [-2.079, 5.35, 16.469], [-0.002, 4.041, 16.499], [-0.002, 9.942, 16.499], [2.078, 4.09, 18.799], [-2.078, 4.09, 18.798], [-0.0, 11.679, 18.635], [-0.001, 5.778, 18.634], [-0.0, 2.763, 18.902], [-0.0, 8.664, 18.902], [2.077, 7.346, 19.17], [-2.078, 7.346, 19.17]]}}, {"contact_face": "(100)", "contact_strains_percent": [2.8, -2.7], "area_angstrom2": 73.6, "formula": "Al15As37Ga18In17Ni32Zr20", "electron_barrier_eV": 0.7, "hole_barrier_eV": 0.66, "interface_energy_J_per_m2": 0.58, "rough_electron_barriers_at_the_semiconductors_upper_and_lower_faces_from_the_field_in_its_middle_eV": [0.78, 0.62], "k_mesh": [4, 2, 1], "largest_force_eV_per_angstrom": 0.074, "relaxation_settled": true, "thickest_mixed_layer_angstrom": 1.0, "contact_atoms": 70, "contact_atoms_over_3.6_angstrom_from_the_semiconductors": 45, "structure_from_the_learned_potential": {"lattice_angstrom": [[0.0, 5.901, 0.0], [-12.467, 0.0, 0.0], [-4.044, -0.631, 37.848]], "species": ["Zr", "Ga", "Ga", "Ga", "Zr", "Ga", "Zr", "Zr", "Ni", "Ni", "Ni", "Ni", "Ni", "Ni", "Ni", "Ni", "Ga", "As", "Zr", "Ga", "Zr", "Ga", "Zr", "Zr", "As", "As", "As", "As", "As", "As", "In", "In", "In", "Al", "Al", "Al", "As", "As", "As", "As", "As", "As", "In", "In", "In", "Al", "As", "Al", "As", "Al", "As", "As", "As", "As", "In", "In", "In", "Al", "As", "Al", "As", "Al", "As", "As", "As", "As", "In", "In", "In", "Al", "As", "Al", "As", "Al", "As", "As", "As", "In", "As", "In", "In", "As", "Al", "Al", "Al", "As", "As", "In", "As", "As", "As", "Zr", "Zr", "In", "Zr", "Ga", "Ga", "Zr", "Ga", "Ni", "Ni", "Ni", "Ni", "Ni", "Ni", "Ni", "Ni", "Zr", "Zr", "Ga", "Zr", "Ga", "Zr", "Ga", "Ga", "Ni", "Ni", "Ni", "Ni", "Ni", "Ni", "Ni", "Ni", "Ga", "Ga", "Ga", "Ga", "Zr", "Zr", "Zr", "Zr", "Ni", "Ni", "Ni", "Ni", "Ni", "Ni", "Ni", "Ni"], "cartesian_positions_angstrom": [[-10.224, 6.126, -16.005], [-7.195, 6.149, -15.554], [-0.993, 6.124, -15.657], [-3.954, 3.17, -15.53], [-6.764, 3.204, -15.368], [-10.33, 3.164, -15.708], [-1.098, 3.172, -15.851], [-4.35, 6.192, -15.208], [-8.768, 4.649, -14.283], [-8.824, 1.745, -14.287], [-11.911, 4.636, -14.441], [-11.904, 1.676, -14.435], [-6.057, 4.916, -13.427], [-2.291, 4.732, -14.027], [-2.338, 1.522, -13.894], [-6.411, 1.372, -13.444], [-10.4, 6.086, -13.253], [-7.62, 3.248, -12.665], [-4.334, 2.985, -12.67], [-0.767, 3.144, -12.958], [-10.395, 3.093, -12.634], [-3.764, 5.839, -12.428], [-8.07, 5.87, -11.785], [-0.499, 5.923, -12.193], [-5.717, 1.097, -11.202], [-2.207, 1.831, -11.361], [-10.527, 0.96, -10.909], [-4.103, 4.678, -9.512], [-0.071, 4.699, -9.521], [-8.232, 4.593, -9.339], [-10.424, 3.139, -9.212], [-6.115, 3.034, -9.245], [-2.093, 3.136, -9.001], [-4.183, 5.842, -7.321], [-12.445, 5.88, -7.319], [-8.309, 5.906, -7.265], [-10.393, 1.362, -7.282], [-6.221, 1.329, -7.262], [-2.084, 1.264, -7.222], [-8.311, 4.554, -5.194], [-4.156, 4.554, -5.194], [-0.0, 4.554, -5.194], [-10.389, 2.951, -5.194], [-6.233, 2.951, -5.194], [-2.078, 2.951, -5.194], [-8.311, 0.0, -3.117], [-10.389, 1.348, -3.117], [-4.156, 0.0, -3.117], [-6.233, 1.348, -3.117], [-0.0, 0.0, -3.117], [-2.078, 1.348, -3.117], [-8.311, 4.554, -1.039], [-4.156, 4.554, -1.039], [-0.0, 4.554, -1.039], [-10.389, 2.951, -1.039], [-6.233, 2.951, -1.039], [-2.078, 2.951, -1.039], [-8.311, 0.0, 1.039], [-10.389, 1.348, 1.039], [-4.156, 0.0, 1.039], [-6.233, 1.348, 1.039], [-0.0, 0.0, 1.039], [-2.078, 1.348, 1.039], [-8.311, 4.554, 3.117], [-4.156, 4.554, 3.117], [-0.0, 4.554, 3.117], [-10.389, 2.951, 3.117], [-6.233, 2.951, 3.117], [-2.078, 2.951, 3.117], [-8.311, 0.0, 5.194], [-10.389, 1.348, 5.194], [-4.156, 0.0, 5.194], [-6.233, 1.348, 5.194], [-0.0, 0.0, 5.194], [-2.078, 1.348, 5.194], [-0.088, 4.456, 7.125], [-8.2, 4.522, 7.254], [-10.353, 3.075, 7.154], [-4.198, 4.564, 7.314], [-2.187, 2.879, 7.365], [-6.18, 2.793, 7.464], [-10.404, 1.235, 8.996], [-0.147, 5.978, 8.981], [-8.232, 5.904, 9.284], [-4.126, 5.88, 9.417], [-2.086, 1.434, 9.606], [-6.213, 1.36, 9.801], [-10.819, 2.64, 11.066], [-0.227, 4.6, 10.961], [-8.853, 4.585, 11.274], [-3.644, 4.204, 11.315], [-1.525, 2.547, 12.216], [-8.35, 2.544, 13.071], [-5.211, 2.449, 12.717], [-11.085, 5.382, 13.01], [-1.655, 5.447, 13.018], [-8.151, 5.429, 13.483], [-4.785, 5.43, 13.405], [-11.211, 2.398, 13.627], [-2.987, 1.3, 13.989], [-6.761, 1.089, 14.626], [-2.975, 3.654, 14.067], [-6.719, 3.812, 14.653], [-0.371, 0.951, 14.612], [-0.352, 3.939, 14.629], [-9.685, 0.965, 14.89], [-9.722, 3.928, 14.9], [-4.79, 2.418, 15.797], [-2.254, 5.387, 15.839], [-11.312, 5.406, 16.143], [-8.062, 5.382, 16.324], [-8.196, 2.455, 16.238], [-11.381, 2.44, 16.422], [-1.892, 2.447, 16.062], [-5.105, 5.405, 16.217], [-6.34, 3.688, 17.42], [-3.501, 1.031, 17.7], [-0.629, 4.132, 17.4], [-9.644, 1.018, 17.792], [-9.747, 4.032, 17.795], [-6.461, 1.145, 17.538], [-3.482, 3.818, 17.7], [-0.681, 0.747, 17.357], [-8.155, 5.508, 19.219], [-4.984, 2.421, 19.076], [-2.074, 5.39, 18.989], [-11.075, 2.561, 19.325], [-11.477, 5.525, 19.178], [-7.994, 2.59, 19.258], [-5.181, 5.349, 19.186], [-1.673, 2.431, 19.162], [-6.788, 0.874, 20.852], [-3.43, 3.87, 20.534], [0.02, 1.318, 20.965], [-9.668, 4.177, 20.656], [-9.634, 0.99, 20.641], [-6.912, 4.283, 21.025], [-3.532, 1.046, 20.552], [-0.027, 3.812, 20.946]]}, "structure_relaxed_in_r2scan": {"lattice_angstrom": [[0.0, 5.901, 0.0], [-12.467, 0.0, 0.0], [-4.038, -0.713, 37.918]], "species": ["Zr", "Ga", "Ga", "Ga", "Zr", "Ga", "Zr", "Zr", "Ni", "Ni", "Ni", "Ni", "Ni", "Ni", "Ni", "Ni", "Ga", "As", "Zr", "Ga", "Zr", "Ga", "Zr", "Zr", "As", "As", "As", "As", "As", "As", "In", "In", "In", "Al", "Al", "Al", "As", "As", "As", "As", "As", "As", "In", "In", "In", "Al", "As", "Al", "As", "Al", "As", "As", "As", "As", "In", "In", "In", "Al", "As", "Al", "As", "Al", "As", "As", "As", "As", "In", "In", "In", "Al", "As", "Al", "As", "Al", "As", "As", "As", "In", "As", "In", "In", "As", "Al", "Al", "Al", "As", "As", "In", "As", "As", "As", "Zr", "Zr", "In", "Zr", "Ga", "Ga", "Zr", "Ga", "Ni", "Ni", "Ni", "Ni", "Ni", "Ni", "Ni", "Ni", "Zr", "Zr", "Ga", "Zr", "Ga", "Zr", "Ga", "Ga", "Ni", "Ni", "Ni", "Ni", "Ni", "Ni", "Ni", "Ni", "Ga", "Ga", "Ga", "Ga", "Zr", "Zr", "Zr", "Zr", "Ni", "Ni", "Ni", "Ni", "Ni", "Ni", "Ni", "Ni"], "cartesian_positions_angstrom": [[-10.267, 6.168, -15.998], [-7.173, 6.202, -15.686], [-1.065, 6.141, -15.746], [-3.974, 3.214, -15.658], [-6.76, 3.253, -15.462], [-10.36, 3.222, -15.721], [-1.102, 3.187, -15.803], [-4.328, 6.245, -15.311], [-8.64, 4.788, -14.292], [-8.826, 1.785, -14.353], [-11.997, 4.739, -14.405], [-11.972, 1.612, -14.414], [-6.07, 4.933, -13.518], [-2.258, 4.781, -14.013], [-2.301, 1.517, -13.913], [-6.484, 1.34, -13.52], [-10.365, 6.078, -13.27], [-7.555, 3.249, -12.725], [-4.4, 2.92, -12.826], [-0.764, 3.16, -12.924], [-10.333, 3.102, -12.733], [-3.798, 5.789, -12.485], [-8.088, 5.767, -11.721], [-0.462, 6.018, -12.138], [-5.722, 1.046, -11.269], [-2.277, 1.863, -11.396], [-10.467, 0.977, -10.926], [-4.106, 4.678, -9.466], [-0.087, 4.704, -9.515], [-8.216, 4.523, -9.306], [-10.452, 3.147, -9.235], [-6.074, 2.98, -9.272], [-2.093, 3.12, -9.021], [-4.178, 5.843, -7.302], [-12.447, 5.887, -7.311], [-8.303, 5.91, -7.266], [-10.392, 1.37, -7.293], [-6.216, 1.326, -7.254], [-2.08, 1.271, -7.22], [-8.311, 4.554, -5.194], [-4.156, 4.554, -5.194], [0.0, 4.554, -5.194], [-10.389, 2.951, -5.194], [-6.233, 2.951, -5.194], [-2.078, 2.951, -5.194], [-8.311, 0.0, -3.117], [-10.389, 1.348, -3.117], [-4.156, 0.0, -3.117], [-6.233, 1.348, -3.117], [0.0, 0.0, -3.117], [-2.078, 1.348, -3.117], [-8.311, 4.554, -1.039], [-4.156, 4.554, -1.039], [0.0, 4.554, -1.039], [-10.389, 2.951, -1.039], [-6.233, 2.951, -1.039], [-2.078, 2.951, -1.039], [-8.311, 0.0, 1.039], [-10.389, 1.348, 1.039], [-4.156, 0.0, 1.039], [-6.233, 1.348, 1.039], [0.0, 0.0, 1.039], [-2.078, 1.348, 1.039], [-8.311, 4.554, 3.117], [-4.156, 4.554, 3.117], [0.0, 4.554, 3.117], [-10.389, 2.951, 3.117], [-6.233, 2.951, 3.117], [-2.078, 2.951, 3.117], [-8.311, 0.0, 5.194], [-10.389, 1.348, 5.194], [-4.156, 0.0, 5.194], [-6.233, 1.348, 5.194], [0.0, 0.0, 5.194], [-2.078, 1.348, 5.194], [-0.066, 4.476, 7.144], [-8.203, 4.539, 7.262], [-10.343, 3.067, 7.165], [-4.19, 4.56, 7.282], [-2.163, 2.899, 7.353], [-6.181, 2.81, 7.462], [-10.393, 1.256, 9.033], [-0.127, 6.001, 9.024], [-8.218, 5.935, 9.301], [-4.111, 5.88, 9.382], [-2.085, 1.457, 9.568], [-6.177, 1.378, 9.767], [-10.768, 2.766, 11.044], [-0.243, 4.616, 10.998], [-8.716, 4.552, 11.283], [-3.71, 4.25, 11.274], [-1.618, 2.566, 12.203], [-8.344, 2.527, 13.124], [-5.158, 2.394, 12.701], [-11.104, 5.331, 13.097], [-1.689, 5.433, 13.04], [-8.152, 5.434, 13.496], [-4.739, 5.36, 13.468], [-11.203, 2.328, 13.567], [-2.999, 1.294, 13.992], [-6.7, 1.075, 14.606], [-2.914, 3.623, 14.168], [-6.686, 3.801, 14.663], [-0.483, 1.047, 14.574], [-0.4, 3.847, 14.599], [-9.684, 0.943, 14.915], [-9.732, 3.924, 14.917], [-4.758, 2.428, 15.819], [-2.214, 5.38, 15.923], [-11.392, 5.398, 16.134], [-8.046, 5.377, 16.306], [-8.181, 2.442, 16.228], [-11.375, 2.433, 16.339], [-1.914, 2.421, 16.169], [-5.072, 5.396, 16.251], [-6.333, 3.685, 17.46], [-3.497, 1.047, 17.766], [-0.604, 4.097, 17.474], [-9.71, 0.934, 17.725], [-9.755, 4.035, 17.749], [-6.394, 1.159, 17.504], [-3.489, 3.79, 17.762], [-0.651, 0.754, 17.444], [-8.136, 5.457, 19.174], [-5.07, 2.421, 19.175], [-2.046, 5.378, 19.073], [-11.162, 2.526, 19.26], [-11.469, 5.475, 19.184], [-8.065, 2.527, 19.166], [-5.156, 5.355, 19.211], [-1.733, 2.428, 19.242], [-6.797, 0.861, 20.783], [-3.493, 3.822, 20.619], [-0.014, 1.286, 20.962], [-9.656, 4.135, 20.619], [-9.654, 0.933, 20.596], [-6.906, 4.198, 20.94], [-3.552, 1.047, 20.619], [-0.046, 3.769, 20.974]]}}, {"contact_face": "(110)", "contact_strains_percent": [-2.7, -3.1], "area_angstrom2": 73.6, "formula": "Al18As40Ga18In20Ni34Zr19", "electron_barrier_eV": 0.43, "hole_barrier_eV": 0.93, "interface_energy_J_per_m2": 0.53, "k_mesh": [4, 4, 1], "largest_force_eV_per_angstrom": 0.049, "relaxation_settled": true, "thickest_mixed_layer_angstrom": 0.1, "contact_atoms": 71, "contact_atoms_over_3.6_angstrom_from_the_semiconductors": 48, "structure_from_the_learned_potential": {"lattice_angstrom": [[4.156, 5.901, 0.0], [-8.311, 5.901, 0.0], [-4.028, -0.058, 40.716]], "species": ["Ga", "Ga", "Ga", "Ni", "Ni", "Ni", "Zr", "Ni", "Zr", "Zr", "Ni", "Ni", "Ga", "Ni", "Ni", "Ni", "Ga", "Ni", "Zr", "Ga", "Zr", "Zr", "As", "Ni", "In", "As", "In", "As", "In", "As", "Al", "Al", "Al", "As", "As", "As", "As", "As", "As", "In", "In", "In", "Al", "Al", "Al", "As", "As", "As", "As", "As", "As", "In", "In", "In", "Al", "As", "Al", "As", "Al", "As", "As", "As", "As", "In", "In", "In", "Al", "As", "Al", "As", "Al", "As", "As", "As", "As", "In", "In", "In", "Al", "As", "Al", "As", "Al", "As", "As", "As", "As", "In", "In", "In", "Al", "Al", "As", "Al", "As", "As", "As", "As", "As", "In", "In", "Zr", "Ni", "Zr", "Zr", "Ni", "Zr", "Ga", "Ga", "Ni", "Ni", "Ni", "Ga", "Ni", "Ni", "Ni", "Zr", "Zr", "Ni", "Ni", "Zr", "Ni", "Ga", "Ga", "Ga", "Zr", "Zr", "Zr", "Ni", "Ni", "Ni", "Ga", "Ga", "Ga", "Ni", "Ni", "Ni", "Zr", "Zr", "Zr", "Ni", "Ni", "Ni", "Ga", "Ga", "Ga", "Ni", "Ni", "Ni"], "cartesian_positions_angstrom": [[-4.06, 5.284, -18.442], [-5.432, 9.306, -18.263], [1.288, 7.261, -18.114], [-0.695, 8.756, -18.308], [-2.055, 3.688, -18.314], [-3.457, 7.898, -18.319], [0.016, 2.111, -18.239], [-5.945, 6.937, -18.361], [-1.49, 6.2, -17.905], [-2.801, 10.515, -17.963], [0.757, 4.746, -18.039], [3.085, 5.683, -17.493], [-2.122, 8.447, -16.282], [1.634, 2.804, -16.287], [-1.673, 1.898, -16.122], [0.041, 7.126, -15.99], [-0.578, 4.042, -16.093], [-4.353, 9.575, -15.918], [-3.589, 3.815, -16.058], [-7.702, 6.506, -15.826], [-4.693, 6.829, -16.044], [1.899, 5.373, -15.254], [-1.974, 6.167, -15.104], [-2.158, 10.546, -15.055], [-2.026, 2.607, -13.701], [-4.142, 10.883, -13.666], [-6.07, 8.508, -13.758], [-4.384, 4.678, -13.625], [-2.262, 8.63, -13.454], [0.166, 4.31, -13.373], [0.034, 5.816, -11.427], [-4.197, 5.826, -11.428], [-4.122, 11.891, -11.395], [2.053, 7.248, -11.421], [-6.163, 7.279, -11.436], [-2.096, 7.135, -11.378], [-4.123, 10.479, -9.372], [-4.167, 4.513, -9.348], [-0.001, 4.551, -9.322], [-2.072, 2.954, -9.337], [-6.209, 8.897, -9.356], [-2.092, 8.824, -9.334], [-4.166, 5.892, -7.27], [-4.141, 11.809, -7.266], [0.004, 5.904, -7.251], [-6.223, 7.262, -7.297], [2.084, 7.241, -7.278], [-2.085, 7.231, -7.268], [-4.156, 4.554, -5.194], [-4.156, 10.455, -5.194], [-0.0, 4.554, -5.194], [-2.078, 8.852, -5.194], [2.078, 2.951, -5.194], [-2.078, 2.951, -5.194], [-4.156, 5.901, -3.117], [-2.078, 7.249, -3.117], [4.156, 5.901, -3.117], [-6.233, 7.249, -3.117], [-0.0, 5.901, -3.117], [2.078, 7.249, -3.117], [-4.156, 4.554, -1.039], [-4.156, 10.455, -1.039], [-0.0, 4.554, -1.039], [-2.078, 8.852, -1.039], [2.078, 2.951, -1.039], [-2.078, 2.951, -1.039], [-4.156, 5.901, 1.039], [-2.078, 7.249, 1.039], [4.156, 5.901, 1.039], [-6.233, 7.249, 1.039], [-0.0, 5.901, 1.039], [2.078, 7.249, 1.039], [-4.156, 4.554, 3.117], [-4.156, 10.455, 3.117], [-0.0, 4.554, 3.117], [-2.078, 8.852, 3.117], [-6.233, 8.852, 3.117], [-2.078, 2.951, 3.117], [-4.156, 5.901, 5.194], [-2.078, 7.249, 5.194], [4.156, 5.901, 5.194], [-6.233, 7.249, 5.194], [0.0, 5.901, 5.194], [2.078, 7.249, 5.194], [-4.141, 10.372, 7.187], [-4.131, 4.49, 7.224], [-0.031, 4.607, 7.332], [-6.292, 8.901, 7.229], [-2.046, 8.785, 7.324], [-2.042, 2.908, 7.332], [-4.308, 11.802, 9.123], [-4.114, 5.811, 9.266], [-6.271, 7.122, 9.187], [-0.014, 5.929, 9.448], [-2.111, 7.284, 9.483], [2.042, 7.36, 9.56], [-4.306, 10.554, 11.278], [-4.085, 4.677, 11.462], [-0.075, 4.495, 11.511], [-5.585, 8.008, 11.513], [-2.14, 8.914, 11.62], [-0.425, 1.592, 11.762], [-2.118, 4.977, 12.753], [2.019, 4.449, 13.378], [0.537, 8.679, 13.52], [-0.012, 5.974, 13.632], [-4.703, 6.025, 13.727], [-3.549, 11.322, 13.736], [-2.132, 7.224, 13.751], [-4.195, 8.633, 13.67], [-6.787, 7.726, 13.735], [2.373, 6.98, 13.804], [-0.767, 3.372, 13.901], [-5.018, 10.7, 15.767], [-0.608, 7.772, 15.669], [0.759, 3.86, 15.724], [-1.552, 5.302, 15.768], [-2.695, 9.332, 15.653], [-6.158, 5.951, 15.922], [-2.289, 2.763, 15.886], [-0.059, 1.397, 15.764], [-3.614, 6.861, 15.962], [-5.586, 8.324, 15.816], [1.236, 6.215, 15.886], [-4.24, 4.356, 16.062], [0.583, 8.225, 18.075], [-4.926, 6.393, 18.23], [1.983, 4.308, 18.121], [2.734, 6.786, 17.77], [-2.804, 4.823, 18.045], [-4.096, 8.851, 17.668], [-2.172, 7.313, 17.952], [-3.557, 11.211, 17.939], [-0.83, 3.34, 18.023], [-7.17, 7.726, 18.087], [-0.316, 5.721, 18.176], [-1.569, 9.775, 18.185], [-3.254, 9.079, 20.151], [-0.417, 1.251, 20.123], [-1.782, 5.425, 20.43], [-0.917, 7.856, 20.069], [-6.544, 5.68, 20.245], [0.325, 3.794, 20.275], [-6.031, 8.162, 20.38], [1.016, 6.249, 20.249], [-4.516, 4.277, 20.413], [-2.467, 2.883, 20.423], [-4.13, 6.63, 20.75], [-5.496, 10.55, 20.59]]}, "structure_relaxed_in_r2scan": {"lattice_angstrom": [[4.156, 5.901, 0.0], [-8.311, 5.901, 0.0], [-3.904, 0.027, 40.683]], "species": ["Ga", "Ga", "Ga", "Ni", "Ni", "Ni", "Zr", "Ni", "Zr", "Zr", "Ni", "Ni", "Ga", "Ni", "Ni", "Ni", "Ga", "Ni", "Zr", "Ga", "Zr", "Zr", "As", "Ni", "In", "As", "In", "As", "In", "As", "Al", "Al", "Al", "As", "As", "As", "As", "As", "As", "In", "In", "In", "Al", "Al", "Al", "As", "As", "As", "As", "As", "As", "In", "In", "In", "Al", "As", "Al", "As", "Al", "As", "As", "As", "As", "In", "In", "In", "Al", "As", "Al", "As", "Al", "As", "As", "As", "As", "In", "In", "In", "Al", "As", "Al", "As", "Al", "As", "As", "As", "As", "In", "In", "In", "Al", "Al", "As", "Al", "As", "As", "As", "As", "As", "In", "In", "Zr", "Ni", "Zr", "Zr", "Ni", "Zr", "Ga", "Ga", "Ni", "Ni", "Ni", "Ga", "Ni", "Ni", "Ni", "Zr", "Zr", "Ni", "Ni", "Zr", "Ni", "Ga", "Ga", "Ga", "Zr", "Zr", "Zr", "Ni", "Ni", "Ni", "Ga", "Ga", "Ga", "Ni", "Ni", "Ni", "Zr", "Zr", "Zr", "Ni", "Ni", "Ni", "Ga", "Ga", "Ga", "Ni", "Ni", "Ni"], "cartesian_positions_angstrom": [[-4.103, 5.225, -18.436], [-5.408, 9.314, -18.195], [1.285, 7.247, -18.138], [-0.746, 8.705, -18.358], [-2.065, 3.626, -18.325], [-3.42, 7.959, -18.341], [0.044, 2.108, -18.211], [-5.926, 6.984, -18.359], [-1.524, 6.166, -17.952], [-2.783, 10.558, -17.93], [0.804, 4.774, -17.955], [3.122, 5.672, -17.454], [-2.106, 8.431, -16.318], [1.618, 2.813, -16.244], [-1.663, 1.883, -16.106], [0.043, 7.064, -16.042], [-0.59, 4.038, -16.114], [-4.319, 9.478, -15.712], [-3.62, 3.768, -16.068], [-7.698, 6.524, -15.801], [-4.672, 6.808, -16.066], [1.9, 5.334, -15.267], [-2.006, 6.133, -15.146], [-2.11, 10.586, -15.06], [-2.034, 2.665, -13.704], [-4.133, 10.972, -13.672], [-6.052, 8.539, -13.734], [-4.398, 4.565, -13.592], [-2.476, 8.599, -13.53], [0.174, 4.332, -13.352], [0.043, 5.855, -11.439], [-4.19, 5.79, -11.437], [-4.113, 11.907, -11.4], [2.066, 7.274, -11.422], [-6.143, 7.277, -11.434], [-2.114, 7.149, -11.412], [-4.118, 10.491, -9.362], [-4.174, 4.51, -9.332], [0.002, 4.571, -9.327], [-2.07, 2.966, -9.346], [-6.206, 8.91, -9.378], [-2.096, 8.816, -9.364], [-4.168, 5.897, -7.276], [-4.139, 11.816, -7.269], [0.006, 5.91, -7.259], [-6.224, 7.281, -7.301], [2.087, 7.253, -7.275], [-2.086, 7.241, -7.27], [-4.156, 4.554, -5.194], [-4.156, 10.455, -5.194], [0.0, 4.554, -5.194], [-2.078, 8.852, -5.194], [2.078, 2.951, -5.194], [-2.078, 2.951, -5.194], [-4.156, 5.901, -3.117], [-2.078, 7.249, -3.117], [4.156, 5.901, -3.117], [-6.233, 7.249, -3.117], [0.0, 5.901, -3.117], [2.078, 7.249, -3.117], [-4.156, 4.554, -1.039], [-4.156, 10.455, -1.039], [0.0, 4.554, -1.039], [-2.078, 8.852, -1.039], [2.078, 2.951, -1.039], [-2.078, 2.951, -1.039], [-4.156, 5.901, 1.039], [-2.078, 7.249, 1.039], [4.156, 5.901, 1.039], [-6.233, 7.249, 1.039], [0.0, 5.901, 1.039], [2.078, 7.249, 1.039], [-4.156, 4.554, 3.117], [-4.156, 10.455, 3.117], [0.0, 4.554, 3.117], [-2.078, 8.852, 3.117], [-6.233, 8.852, 3.117], [-2.078, 2.951, 3.117], [-4.156, 5.901, 5.194], [-2.078, 7.249, 5.194], [4.156, 5.901, 5.194], [-6.233, 7.249, 5.194], [0.0, 5.901, 5.194], [2.078, 7.249, 5.194], [-4.161, 10.36, 7.168], [-4.145, 4.493, 7.218], [-0.05, 4.594, 7.307], [-6.31, 8.887, 7.251], [-2.057, 8.785, 7.327], [-2.063, 2.897, 7.347], [-4.357, 11.755, 9.128], [-4.158, 5.831, 9.263], [-6.337, 7.127, 9.209], [-0.04, 5.903, 9.443], [-2.132, 7.28, 9.465], [2.014, 7.336, 9.546], [-4.308, 10.534, 11.285], [-4.159, 4.734, 11.477], [-0.136, 4.47, 11.49], [-5.542, 7.876, 11.547], [-2.157, 8.897, 11.653], [-0.436, 1.595, 11.762], [-2.164, 4.949, 12.723], [2.007, 4.449, 13.291], [0.48, 8.699, 13.567], [-0.066, 5.902, 13.691], [-4.717, 6.009, 13.808], [-3.607, 11.387, 13.768], [-2.14, 7.169, 13.792], [-4.151, 8.647, 13.612], [-6.833, 7.756, 13.747], [2.37, 6.946, 13.804], [-0.819, 3.347, 13.91], [-5.009, 10.722, 15.756], [-0.673, 7.712, 15.724], [0.864, 3.894, 15.509], [-1.543, 5.233, 15.857], [-2.68, 9.353, 15.633], [-6.239, 5.984, 15.936], [-2.389, 2.713, 15.843], [-0.104, 1.47, 15.844], [-3.548, 6.907, 15.967], [-5.545, 8.32, 15.775], [1.229, 6.209, 15.951], [-4.243, 4.386, 16.102], [0.549, 8.236, 18.078], [-4.93, 6.399, 18.185], [1.942, 4.238, 18.036], [2.674, 6.75, 17.921], [-2.833, 4.813, 18.233], [-4.069, 8.854, 17.657], [-2.164, 7.294, 18.0], [-3.6, 11.196, 17.988], [-0.867, 3.329, 18.102], [-7.179, 7.677, 18.072], [-0.287, 5.711, 18.235], [-1.565, 9.801, 18.152], [-3.156, 9.099, 20.148], [-0.262, 1.325, 20.167], [-1.649, 5.439, 20.502], [-0.864, 7.862, 20.151], [-6.443, 5.673, 20.255], [0.48, 3.887, 20.291], [-5.9, 8.193, 20.284], [1.164, 6.317, 20.197], [-4.4, 4.294, 20.372], [-2.343, 2.908, 20.367], [-4.013, 6.64, 20.676], [-5.347, 10.603, 20.445]]}}], "notes_on_the_results": {"notes": ["in cell 2 the two interfaces together are rich in the semiconductor's anions, as the search could choose among a face's endings and add atoms; a real contact with fewer to draw on could have another barrier", "at electron barriers under 0.08 eV the Fermi level is inside r²SCAN's own conduction band, whose electrons may hold the barrier up", "the search could add or remove atoms at the chemical potentials given, as if from a reservoir, and the interface energy includes what that gained; had the two crystals been their only source, with pure elements left over or the alloy's proportions shifted, the same cells would give 0.96 J/m², or less if those elements reacted in turn"]}, "run_times": ["structure search with the learned potential PET-MAD, 3 runs (94 to 149 atoms): 446 to 802 s each on 16 vCPUs (AMD EPYC).", "r²SCAN relaxation of a contact's cell in our DFT code, 3 runs (94 to 149 atoms): 136 to 383 s each on 16 vCPUs (AMD EPYC, Intel Xeon).", "r²SCAN single point of a contact's cell in our DFT code, 2 runs (94 to 139 atoms): 144 to 145 s each on 16 vCPUs (AMD EPYC).", "r²SCAN single point of the bulk semiconductor in our DFT code (4 atoms): 5 s on 16 vCPUs (AMD EPYC).", "r²SCAN single points of the bulk references in our DFT code, 5 runs (1 to 4 atoms): 4 to 9 s each on 8 vCPUs (AMD EPYC, Intel Xeon).", "r²SCAN single points of the bulk references in our DFT code, 3 runs (1 to 2 atoms): 4 to 6 s each on 16 vCPUs (AMD EPYC).", "r²SCAN single point of a contact's cell in our DFT code (149 atoms): 210 s on 32 vCPUs (Intel Xeon)."]}